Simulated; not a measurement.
{"formula": "CaO2", "space_group": "Immm", "property": "spin–orbit splittings at the band edges", "method": {"name": "r²SCAN with spin–orbit coupling", "program": "dft", "known_error": "In our tests on 11 semiconductors with no atom heavier than tellurium, r²SCAN's split-off energies were typically 5% under the measured ones (in Carrier and Wei, arXiv:cond-mat/0403409), while its gaps are usually too narrow, and its spin splittings have had only one test against measurement (Sakano et al., arXiv:1205.3005)."}, "notes": ["The bands, and so the gap, were made self-consistent with spin–orbit coupling, with no atom moved.", "The crystal has an inversion, which with time reversal keeps every level twofold, so no band's spins are split.", "Coordinates of k are in the reciprocal axes of the conventional cell.", "The remaining notes are on the crystal's structure and ground state.", "The gap in r²SCAN is typically 20 to 30% too narrow, by our tests."], "values": {"r²SCAN_gap_without_the_coupling_eV": 2.57, "r²SCAN_gap_with_the_coupling_eV": 2.57, "valence_top_at": "zone-boundary point k = (0.5, 0, 0.5)", "conduction_bottom_at": "near k = (0, 0.51, 0)", "valence_spin_splitting_meV": 0, "valence_spin_splitting_coefficient_α_eV_Å": 0, "conduction_spin_splitting_meV": 0, "conduction_spin_splitting_coefficient_α_eV_Å": 0}, "structure": {"cell": {"a": 3.995, "b": 4.177, "c": 4.564}, "sites": [["Ca", "2a", 0, 0, 0], ["O", "4h", 0, 0.1785, 0.5]], "relaxed_in": "r²SCAN", "starting_structure": "a calculated one from the Alexandria database"}, "ground_state": {"method": "r²SCAN", "program": "dft", "energy_above_hull_meV_per_atom": 21, "magnetic_order": "none"}, "notes_on_the_results": {"notes": ["Without the coupling, neither edge is a threefold level that lies clear of the other bands, so no split-off energy is given.", "The remaining notes are on the crystal's structure and ground state.", "The crystal lies 21 meV per atom above another structure of this formula, one from OQMD in space group C2/c."]}, "run_times": {"this_property": ["r²SCAN+SOC single point with band energies (3 atoms, 6×6×6 k-mesh, with a search for the band edges over many further k-points): 9 s on 4 vCPUs (AMD EPYC)."]}}